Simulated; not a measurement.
{"formula": "Tl5AtF8", "space_group": "I-4", "property": "refractive index and optical absorption", "method": {"name": "r²SCAN by independent particles, moved to HSE06's gap, without excitons, local fields, phonons or spin–orbit coupling", "program": "dft", "known_error": "In our tests on 54 crystals with direct gaps over 1.2 eV, it missed the refractive index measured below the gap by 3% on average, while Abbe numbers were about a quarter too high, and absorption near the edge was often only half the measured."}, "notes": ["If p, d or f levels of Tl and At form a band edge, spin–orbit coupling mixes them, which can brighten a weak or forbidden transition, though not one that parity forbids.", "The onsets share the error of HSE06's gap. In our tests on ten halides of Tl or Pb, HSE06 without spin–orbit coupling missed the measured gap by 0.3 eV on average, either way.", "In our tests on five halides of Tl or Pb, HSE06's gap with the coupling was 0.4 to 1.0 eV narrower than the measured one.", "Coordinates of k are in the reciprocal axes of the conventional cell.", "The remaining notes are on the crystal's structure and ground state.", "Nearly all the compounds of At from which the hull is built are copies of like elements' compounds, so a missing competing phase is likelier than usual.", "Spin–orbit coupling, left out unless a result names it, is strong in At. In our r²SCAN tests it raised four astatides' formation energies by 0.2 eV per At atom, lowered KAtF₄'s by as much, and narrowed the astatides' gaps by up to 0.9 eV.", "Without spin–orbit coupling, the gap in r²SCAN of a halide of Tl or Pb is typically about 10% too narrow.", "With spin–orbit coupling a gap in r²SCAN is usually too narrow, so it needn't be nearer the real one than the gap without."], "caution": "Some of these results are doubtful; see the notes after them.", "values": {"refractive_index_at_long_wavelengths": 1.93, "electronic_permittivity": 3.71, "refractive_index_at_589_nm": 1.99, "refractive_index_at_589_nm_by_polarisation": {"across c": 2.02, "along c": 1.94}, "birefringence_at_long_wavelengths": 0.068, "birefringence_at_589_nm": 0.075, "abbe_number": 19, "onset_of_direct_absorption_at_1_per_μm_eV": 3.65, "onset_above_band_gap_eV": 0.23, "onset_of_direct_absorption_at_10_per_μm_eV": 4.12, "direct_absorption_at_589_nm_per_μm": 0, "efficiency_of_an_ideal_solar_cell_0.5_μm_thick_by_direct_absorption_percent": 0.6}, "structure": {"cell": {"a": 7.87, "c": 9.7}, "sites": [["Tl", "2a", 0, 0, 0], ["Tl", "8g", 0.0595, 0.2546, 0.619], ["At", "2c", 0, 0.5, 0.25], ["F", "8g", 0.0466, 0.3098, 0.8693], ["F", "8g", 0.0727, 0.2413, 0.2467]], "relaxed_in": "r²SCAN", "starting_structure": "a guess, made by putting other elements into another crystal's structure, with its cell estimated from like compounds, by learned potentials and a fit to DFT's volumes"}, "ground_state": {"method": "r²SCAN", "program": "dft", "energy_above_hull_meV_per_atom": 26, "magnetic_order": "none"}, "notes_on_the_results": {"notes": ["Every transition is moved up by 0.60 eV, which makes the least direct gap 3.65 eV, as in HSE06. The band gap in HSE06 is 3.42 eV, and without phonons nothing is absorbed between the two.", "The transition across r²SCAN's least direct gap, at the zone-boundary point k = (0.5, 0.5, 0), is weak: its Kane energy 2|p|²/m is 0.07 eV, as a mean over polarisations (0.00 across c and 0.21 along c). The first transition at that point whose mean Kane energy is 1 eV or more lies 1.95 eV higher.", "The polarisations' onsets lie close together: their spread, from where one reaches 1 per μm to where all do, is 0.01 eV.", "Up to 11 eV, the mean ε₂, smoothed by 0.1 eV, has peaks of 1.6 at 4.2 eV, 6.3 at 6.5 eV and 4.7 at 8.1 eV.", "Spin–orbit coupling, which is left out, narrows the least direct gap by 0.35 eV, and may move the onsets by as much. A solar cell's efficiency could be far from this one."]}, "run_times": {"this_property": ["HSE06 single point with band energies (14 atoms, 3×3×3 k-mesh, bands at 5 k-points): 1.8 min on 16 vCPUs (Intel Xeon).", "r²SCAN single point with independent-particle optics, 2 runs (14 atoms, 4×4×4 k-mesh): 12 s (1 k-point for the optics, 27 empty bands) and 2.0 min (57 empty bands, k·p interpolation between the k-points) on 4 vCPUs (AMD EPYC).", "Together these used 38 vCPU-minutes."]}}